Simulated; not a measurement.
{"formula": "InTeI", "space_group": "P2_1/c", "property": "Raman spectrum", "method": {"name": "harmonic modes at Γ, from force constants by displacements in r²SCAN+rVV10, and Born charges and Raman tensors by perturbation theory in r²SCAN, with Placzek's formula for a powder's areas at 532 nm and 300 K, off resonance", "program": "The DFT code, with our own scripts for the modes, their symmetries and their areas", "known_error": "In our tests on 40 insulators, half of 110 measured Raman lines were met within 1.4%, and nine in ten within 7%; the line of largest area was the one that is measured strongest in 8 of 10 crystals (whose spectra we took from memory), and no efficiency was set against a measured one."}, "notes": ["Strongest means of largest area. Widths aren't calculated, and a narrow line may stand taller.", "Only a few kinds of bond are examined in naming a mode's motion, so it may also stretch others.", "The values leave out spin–orbit coupling.", "The remaining notes are on the crystal's structure and ground state.", "The gap in r²SCAN+rVV10 is typically 20 to 30% too narrow, by our tests.", "With spin–orbit coupling a gap in r²SCAN+rVV10 is usually too narrow, so it needn't be nearer the real one than the gap without."], "caution": "Some of these results are doubtful; see the notes after them.", "values": {"lines_allowed_by_symmetry": 18, "strongest_line_cm-1": 118, "strongest_line_percent_of_area": 63, "strongest_line_efficiency_1e-9_per_cm_per_sr": 7000, "total_efficiency_1e-9_per_cm_per_sr": 11000, "lines": [{"frequency_cm-1": 25, "symmetry": "Ag", "area_percent_of_strongest": null, "kinetic_energy_and_motion": "I 51%, Te 26%, In 23%"}, {"frequency_cm-1": 27, "symmetry": "Bg", "area_percent_of_strongest": null, "kinetic_energy_and_motion": "I 48%, Te 27%, In 25%"}, {"frequency_cm-1": 33, "symmetry": "Ag", "area_percent_of_strongest": null, "kinetic_energy_and_motion": "In 53%, Te 31%, I 16%"}, {"frequency_cm-1": 42, "symmetry": "Bg", "area_percent_of_strongest": null, "kinetic_energy_and_motion": "I 80%"}, {"frequency_cm-1": 46, "symmetry": "Ag", "area_percent_of_strongest": null, "kinetic_energy_and_motion": "I 93%"}, {"frequency_cm-1": 48, "symmetry": "Bg", "area_percent_of_strongest": null, "kinetic_energy_and_motion": "I 71%, In 20%"}, {"frequency_cm-1": 50, "symmetry": "Ag", "area_percent_of_strongest": null, "kinetic_energy_and_motion": "I 68%, In 20%"}, {"frequency_cm-1": 67, "symmetry": "Bg", "area_percent_of_strongest": 8, "kinetic_energy_and_motion": "In 49%, I 29%, Te 22%"}, {"frequency_cm-1": 72, "symmetry": "Ag", "area_percent_of_strongest": 12, "kinetic_energy_and_motion": "In 46%, Te 38%, I 15%"}, {"frequency_cm-1": 80, "symmetry": "Bg", "area_percent_of_strongest": "<1", "kinetic_energy_and_motion": "Te 51%, In 29%, I 20%"}, {"frequency_cm-1": 118, "symmetry": "Ag", "area_percent_of_strongest": 100, "kinetic_energy_and_motion": "Te 80%, I 16%"}, {"frequency_cm-1": 134, "symmetry": "Ag", "area_percent_of_strongest": 11, "kinetic_energy_and_motion": "Te 52%, In 43%; stretches In–Te"}, {"frequency_cm-1": 138, "symmetry": "Bg", "area_percent_of_strongest": 6, "kinetic_energy_and_motion": "Te 83%; stretches In–Te"}, {"frequency_cm-1": 141, "symmetry": "Bg", "area_percent_of_strongest": 2, "kinetic_energy_and_motion": "Te 57%, In 36%; stretches In–Te"}, {"frequency_cm-1": 177, "symmetry": "Ag", "area_percent_of_strongest": 3, "kinetic_energy_and_motion": "In 52%, Te 32%, I 16%; stretches In–Te"}, {"frequency_cm-1": 180, "symmetry": "Bg", "area_percent_of_strongest": "<1", "kinetic_energy_and_motion": "In 57%, I 34%; stretches In–I"}, {"frequency_cm-1": 183, "symmetry": "Ag", "area_percent_of_strongest": 15, "kinetic_energy_and_motion": "In 55%, Te 24%, I 21%; stretches In–Te and In–I"}, {"frequency_cm-1": 185, "symmetry": "Bg", "area_percent_of_strongest": "<1", "kinetic_energy_and_motion": "In 72%, Te 28%; stretches In–Te"}], "optical_modes_by_where_symmetry_allows_them": {"Raman": "9Ag + 9Bg", "infrared": "8Au + 7Bu"}, "mean_electronic_permittivity": 6.27}, "structure": {"cell": {"a": 8.061, "b": 7.739, "c": 8.412, "beta": 116.94}, "sites": [["In", "4e", 0.0327, 0.1957, 0.3874], ["Te", "4e", 0.1921, 0.6384, 0.9348], ["I", "4e", 0.3362, 0.1101, 0.1004]], "relaxed_in": "r²SCAN+rVV10", "starting_structure": "a measured one from the Crystallography Open Database"}, "ground_state": {"method": "r²SCAN+rVV10", "program": "dft", "energy_above_hull_meV_per_atom": 0, "magnetic_order": "none"}, "notes_on_the_results": {"notes": ["Its lines under 50 cm⁻¹ aren't counted among the strongest, in the shares or in the efficiencies. They lie close to the laser's own line, and their areas go nearly as the inverse square of an unsure frequency. As calculated, and in percent of the strongest line above 50 cm⁻¹, those areas are 59 at 25, 4 at 27, 40 at 33, 5 at 42, 14 at 46, under 1 at 48 and 29 at 50 cm⁻¹.", "In the vibration at 118 cm⁻¹, with the largest move of an atom taken as 0.1 Å, the first-order changes of length include +0.03 Å for In–I (2.74 Å long) and +0.02 to +0.07 Å for In–Te (2.80 to 2.86 Å long, and changing most at 2.80).", "With a least direct gap of only 1.96 eV in r²SCAN+rVV10, the Raman strengths are rough, and in our test a gap of 1.2 eV gave ZnO the wrong strongest line. They grow fast as a gap narrows, so any error in the gap shows in them, and a laser of 2.33 eV that is near the real gap, or above it, gives other strengths, by resonance.", "A separate calculation of its harmonic spectrum, by frozen waves, found no imaginary mode at its own wavevectors."]}, "run_times": {"this_property": ["r²SCAN+rVV10 finite-difference Γ-point phonons with their ground state (12 atoms, 32 k-points): 91 s on 16 vCPUs (Intel Xeon).", "r²SCAN DFPT permittivity and Born charges with their ground state (12 atoms, 32 k-points, 120-point k-mesh for the density and further k-points of its own for the field's response): 94 s on 16 vCPUs (AMD EPYC).", "r²SCAN DFPT Raman tensors and χ⁽²⁾ with their ground state (12 atoms, 3×3×3 k-mesh, 5×5×5 k-mesh for the density and further k-points of its own for the field's response): 4.2 min on 16 vCPUs (AMD EPYC).", "Together these used 2.0 vCPU-hours."]}}